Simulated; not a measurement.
{"formula": "ErNi10Si2", "space_group": "P4/nmm", "property": "relaxed structure and formation energy", "method": {"name": "r²SCAN", "program": "our DFT code", "known_error": "On magnetic metals in our tests, it missed measured formation enthalpies by 0.08 eV per atom and volumes by 2% on average. Its competing phases and elements may have used any of our builds. Put on one zero, their energies agreed within 0.13 meV per atom in nine of ten, but about one magnetic run in fifty ended in another state."}, "notes": ["A learned potential took the relaxation's first steps, and DFT finished it. No distortion of lower symmetry was looked for, except any that an order of spins or orbitals brings, so the crystal may be unstable against one.", "The hull is built from a list of measured and predicted phases of these elements, in the same method. Most of those were relaxed by a learned potential and then loosely by DFT, which in a few left the potential's cell as it was.", "The states at the Fermi level are averaged over about 0.1 eV.", "A label such as Ni1 counts that element's sites, in the structure's order.", "The formation energy is relative to hcp Er (taken without spin, though weak 5d moments would lower that metal by about 20 meV per atom in r²SCAN with 4f frozen), ferromagnetic fcc Ni and diamond Si.", "Our list of phases has no other structure of this formula, so none was compared.", "Er is calculated as trivalent, with its 4f electrons held in the core, so their moment and levels are left out. Its PAW file is pslibrary's, regenerated with an added f projector that was set by agreement with VASP.", "Holding 4f in the core leaves false steps in formation energy from one lanthanide to the next. The energy above the hull mostly cancels these steps. A frozen 4f shell overstates the lanthanides' contraction."], "caution": "Some of these results are doubtful; see the notes after them.", "values": {"formation_energy_eV_per_atom": -0.426, "energy_above_hull_meV_per_atom": 8, "band_gap_eV": 0.0, "states_at_fermi_level_per_eV_per_atom": 0.76, "unenhanced_sommerfeld_coefficient_mJ_per_K2_per_mol_of_atoms": 1.78, "density_g_per_cm3": 8.94, "volume_Å3_per_atom": 11.58, "magnetic_order_without_4f_moments": "ferromagnetic", "kind_of_order_is_decided_in_this_method": false, "net_moment_without_4f_moments_μB_per_formula_unit": 0.75, "dimensions_of_bonding": 3, "is_polar": false, "nearest_neighbours_Å": {"Ni–Si": 2.29, "Ni–Ni": 2.38, "Er–Ni": 2.85}, "neighbours": {"Er": "16 Ni at 2.85 to 3.03 Å and 4 Si at 3.13 Å", "Ni1": "2 Si at 2.31 Å, 8 Ni (4 at 2.38 and 4 at 2.45 Å) and 2 Er at 3.03 Å", "Ni2": "2 Si at 2.29 Å, 8 Ni at 2.38 to 2.58 Å and 2 Er at 2.90 and 2.96 Å", "Ni3": "11 Ni at 2.38 to 2.94 Å, 2 Si at 2.49 Å and 1 Er at 2.85 Å", "Si": "10 Ni (4 at 2.29, 2 at 2.31 and 4 at 2.49 Å) and 2 Er at 3.13 Å [icosahedron]"}, "lowest_mixture_of_other_formulas": [{"formula": "ErNi9Si2", "space_group": "I4_1/amd", "share_of_atoms": 0.923, "formation_energy_eV_per_atom": -0.47, "structure_is_by_analogy": true}, {"formula": "Ni", "share_of_atoms": 0.077}], "energy_above_that_mixture_meV_per_atom": 8}, "measured": ["Measured at an unlisted temperature: a = 8.168 Å and c = 4.656 Å (Kockelmann et al., The European Physical Journal B 30, 25, 2002; COD 1531719). The relaxed volume is 3.1% smaller. In the measured cell, the relaxed fractional coordinates put every atom within 0.04 Å of its measured place.", "Measured: volume 11.95 Å³/atom (diffraction)."], "structure": {"origin_choice": 2, "cell": {"a": 8.067, "c": 4.627}, "sites": [["Er", "2c", 0.25, 0.25, 0.2207], ["Ni", "4d", 0, 0, 0], ["Ni", "8i", 0.25, 0.0266, 0.7295], ["Ni", "8i", 0.25, 0.6028, 0.2391], ["Si", "4e", 0, 0, 0.5]], "relaxed_in": "r²SCAN", "before_relaxation": {"source": "a measured one from the Crystallography Open Database", "space_group": "P4/nmm", "origin_choice": 2, "cell": {"a": 8.168, "c": 4.656}, "sites": [["Er", "2c", 0.25, 0.25, 0.228], ["Ni", "4d", 0, 0, 0], ["Ni", "8i", 0.25, 0.0279, 0.7299], ["Ni", "8i", 0.25, 0.6031, 0.2386], ["Si", "4e", 0, 0, 0.5]]}}, "notes_on_the_results": {"notes": ["The relaxed crystal is itself among the listed phases, one from the Materials Project, and the Materials Project or the COD lists a sample in its space group.", "The magnetic order is undecided, since the lowest states are too close to rank with confidence. DFT often gives a metal weak moments, outside its 4f shells, that the real one lacks, so this one's may not be real. In the real crystal, ordered 4f spins can induce such weak moments, and set their order."]}, "run_times": {"relaxation_and_ground_state": ["The learned potential PET-OMat, first guess at the structure, which DFT may not use (26 atoms): 11 s on 4 vCPUs (AMD EPYC).", "Our DFT code, r²SCAN single point, 3 runs (26 atoms): from 49 s (108 k-points, light settings) to 76 s (128 k-points, light settings) on 4 vCPUs (Intel Xeon), summing to 3.0 min.", "Our DFT code, r²SCAN single point, 41 runs: from 12 s (26 atoms, 108 k-points, spin-polarised, light settings) to 2.5 min (52 atoms, 54 k-points, spin-polarised, light settings) on 16 vCPUs, summing to 35 min.", "Our DFT code, r²SCAN relaxation, 4 runs (26 atoms, 128 k-points, spin-polarised): from 28 s (2 steps) to 58 s (6 steps) on 16 vCPUs (AMD EPYC), summing to 2.8 min.", "Our DFT code, r²SCAN single point with band energies (26 atoms, 300 k-points, bands at 98 k-points, spin-polarised): 78 s on 16 vCPUs (AMD EPYC).", "Together these used 11 vCPU-hours."]}}